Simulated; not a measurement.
{"material": "C2/m NbTe₂(20-1) on P-6m2 TaN(11-20)", "family": "joints between two conductors", "design": {"substrate": "TaN P-6m2", "film": "NbTe2", "fit": 1}, "method": "One abrupt interface between two stoichiometric slabs in vacuum, at 0 K, with the film strained to the substrate. Indices are on the axes of each space group's standard setting. Each crystal was relaxed beforehand in r²SCAN+rVV10 in VASP. The learned potential PET-MAD ranked its faces and endings, and with D3 chose the arrangement, and but for magnetic metals and some other magnets set the film's thinning and inner displacements and each slab's far face, which DFT holds as they are. r²SCAN+rVV10 in our DFT code (PAW, 480 eV, dipole correction) relaxed up to 6 Å on each side of the interface, and the same atoms of each slab alone, for up to three pairs of endings. The values are those of the pair with the highest work of separation less the cost of its two cuts, which is the potential's less what the bare slabs gain in DFT.", "check_against_measurements": {"summary": "The works were compared with published values for 30 pairs. The 6 pairs of solid elements, whose values rest on estimated surface energies, were 0.27 J/m² off (root mean square), but the 24 of a metal on a carbide, nitride or boride, mostly measured as liquid drops and then raised by 28% (the median by which the solid metals' calculated surface energies exceed their liquids' measured surface tensions), were 1.3 J/m² too high on average, and their differences hardly beat predicting none (1.15 against 1.26 J/m²). The work functions of 41 faces, nearly all of elements, were 0.31 eV off, and 0.11 eV too low on average. Works between other compounds, and the distance, are unchecked. About a fifth of the library was added after this comparison: most of its magnets, ordered alloys and semimetals, every crystal of over 24 atoms, and those with Pr, Nd or a noble gas.", "properties": {"work of separation": {"bar": "missed, with an error in a change of 1.18 J/m², against a bar of 0.45 and 1.44 for predicting no change", "least_change_taken_as_resolved": "1.45 J/m²"}, "contact potential": {"bar": "missed, with an error in a change of 0.41 eV, against a bar of 0.30 and 0.82 for predicting no change", "least_change_taken_as_resolved": "0.45 eV"}}}, "warnings": ["Nothing tests how far the two crystals would react in time, or whether this interface could be grown. Other faces, endings or oxygen contents can give very different values."], "caution": "Some of these results are doubtful; see the notes after them.", "substrate": {"formula": "TaN", "space_group": "P-6m2", "lattice_lengths_A": [2.931, 2.931, 2.881], "face": "(11-20)", "cells_in_the_ending": 1, "outer_planes_before_relaxing": "TaN, TaN at 1.5 Å, TaN at 2.9 Å", "on_the_relaxed_bare_face": "each element's outermost atom lies at a depth of 0.0 Å for Ta and 0.1 Å for N", "bare_work_function_eV": 4.68}, "film": {"formula": "NbTe2", "space_group": "C2/m", "lattice_lengths_A": [14.805, 3.678, 9.427], "face": "(20-1)", "cells_in_the_ending": 1, "outer_planes_before_relaxing": "Te₂, Te at 0.6 Å, Nb₃ at 2.0 Å", "on_the_relaxed_bare_face": "each element's outermost atom lies at a depth of 0.0 Å for Te and 1.9 Å for Nb", "note": "The lattice lengths are the unstrained crystal's, and the bare levels the strained film's.", "bare_work_function_eV": 4.96}, "fit": "3 cells of NbTe₂(20-1) on 8 of TaN(11-20), with [010] along [0001], in 117.0 Å² and 182 atoms; the film is strained by +4.4% and +4.3% in the plane and −3.1% along its normal", "values": {"work_of_separation_J_per_m2": 1.56, "shortest_distance_across_A": 2.74, "contact_potential_eV": 0.28}, "standard_errors": {}, "definitions": {"work_of_separation_J_per_m2": "The energy to part the interface into two relaxed slabs, with the film still strained.", "shortest_distance_across_A": "The shortest distance between an atom of the substrate and one of the film.", "contact_potential_eV": "The film's work function less the substrate's, on the bare faces that join."}, "search": ["the learned potential PET-MAD, with D3's dispersion, relaxed 32 placings, and has a work of separation of 1.75 J/m² for this one", "TaN ends, before relaxing and in one cell of its face, in TaN, TaN at 1.5 Å, TaN at 2.9 Å", "NbTe₂ ends, before relaxing and in one cell of its face, in Te₂, Te at 0.6 Å, Nb₃ at 2.0 Å"], "other_endings": [], "bonding": "shortest distance across 2.74 Å (Te–Ta, the film's atom first); contacts within 1.17 times their covalent radii and 0.7 Å of both atoms' shortest: Te–Ta 11.1 per nm² at 2.74–3.28 Å", "structure": {"cell_A": [[-11.523, 0.0, 0.0], [-5.762, -10.152, 0.0], [0.0, 0.0, 35.84]], "symbols": "Ta N Ta N Ta N Ta N Ta N Ta N Ta N Ta N Ta N Ta N Ta N Ta N Ta N Ta N Ta N Ta N Ta N Ta N Ta N Ta N Ta N Ta N Ta N Ta N Ta N Ta N Ta N Ta N Ta N Ta N Ta N Ta N Ta N Ta N Ta N Ta N Ta N Ta N Ta N Ta N Ta N Ta N Ta N Ta N Ta N Ta N Ta N Ta N Ta N Ta N Ta N Ta N Ta N Ta N Ta N Ta N Ta N Ta N Ta N Ta N Ta N Ta N Ta N Ta N Te Te Te Nb Nb Nb Te Te Te Te Te Te Nb Nb Nb Te Te Te Te Te Te Nb Nb Nb Te Te Te Te Te Te Nb Nb Nb Te Te Te Te Te Te Nb Nb Nb Te Te Te Te Te Te Nb Nb Nb Te Te Te", "substrate_atoms": 128, "positions_from_the_learned_potential_A": [[-11.52, -2.67, 6.55], [-10.08, -4.14, 6.59], [-11.52, -5.07, 7.87], [-10.08, -1.69, 7.89], [-11.52, -2.54, 9.39], [-10.08, -4.23, 9.4], [-11.52, -5.08, 10.84], [-10.08, -1.68, 10.84], [-11.52, -2.54, 12.31], [-10.08, -4.22, 12.31], [-11.52, -5.08, 13.77], [-10.08, -1.7, 13.75], [-11.52, -2.53, 15.26], [-10.07, -4.26, 15.32], [-11.54, -5.24, 16.65], [-10.1, -1.61, 16.51], [-8.64, -2.67, 6.55], [-7.2, -4.14, 6.59], [-8.64, -5.07, 7.87], [-7.2, -1.69, 7.89], [-8.64, -2.54, 9.39], [-7.2, -4.23, 9.4], [-8.64, -5.08, 10.84], [-7.2, -1.68, 10.84], [-8.64, -2.54, 12.32], [-7.21, -4.22, 12.32], [-8.64, -5.07, 13.8], [-7.21, -1.69, 13.75], [-8.64, -2.53, 15.31], [-7.22, -4.26, 15.32], [-8.64, -5.25, 16.74], [-7.17, -1.61, 16.53], [-14.4, -7.74, 6.55], [-12.96, -9.22, 6.59], [-14.4, -10.14, 7.87], [-12.96, -6.77, 7.89], [-14.4, -7.61, 9.39], [-12.96, -9.31, 9.4], [-14.4, -10.15, 10.84], [-12.96, -6.76, 10.84], [-14.4, -7.62, 12.31], [-12.96, -9.3, 12.31], [-8.64, -0.0, 13.79], [-12.97, -6.77, 13.74], [-14.4, -7.62, 15.25], [-12.96, -9.32, 15.29], [-8.64, -0.11, 16.7], [-12.98, -6.68, 16.5], [-5.76, -2.67, 6.55], [-4.32, -4.14, 6.59], [-5.76, -5.07, 7.87], [-4.32, -1.69, 7.89], [-5.76, -2.54, 9.39], [-4.32, -4.23, 9.4], [-5.76, -5.08, 10.84], [-4.32, -1.68, 10.84], [-5.76, -2.54, 12.31], [-4.33, -4.22, 12.3], [-5.77, -5.08, 13.77], [-4.33, -1.69, 13.72], [-5.76, -2.53, 15.26], [-4.33, -4.26, 15.25], [-5.76, -5.23, 16.65], [-4.29, -1.63, 16.46], [-11.52, -7.74, 6.55], [-10.08, -9.22, 6.59], [-11.52, -10.14, 7.87], [-10.08, -6.77, 7.89], [-11.52, -7.61, 9.39], [-10.08, -9.31, 9.4], [-11.52, -10.15, 10.84], [-10.08, -6.76, 10.84], [-11.52, -7.61, 12.32], [-10.09, -9.29, 12.31], [-11.52, -10.15, 13.78], [-10.09, -6.76, 13.75], [-11.52, -7.61, 15.26], [-10.09, -9.32, 15.28], [-5.74, -0.15, 16.71], [-10.09, -6.73, 16.54], [-2.88, -2.67, 6.55], [-12.96, -4.14, 6.59], [-14.4, -5.07, 7.87], [-1.44, -1.69, 7.89], [-2.88, -2.54, 9.39], [-12.96, -4.23, 9.4], [-14.4, -5.08, 10.84], [-1.44, -1.68, 10.84], [-2.88, -2.54, 12.3], [-12.96, -4.22, 12.3], [-14.4, -5.08, 13.74], [-1.44, -1.69, 13.71], [-2.88, -2.54, 15.21], [-12.96, -4.26, 15.25], [-14.41, -5.19, 16.6], [-1.47, -1.63, 16.43], [-8.64, -7.74, 6.55], [-7.2, -9.22, 6.59], [-8.64, -10.14, 7.87], [-7.2, -6.77, 7.89], [-8.64, -7.61, 9.39], [-7.2, -9.31, 9.4], [-8.64, -10.15, 10.84], [-7.2, -6.76, 10.84], [-8.64, -7.61, 12.32], [-7.2, -9.29, 12.31], [-8.64, -10.15, 13.76], [-7.2, -6.76, 13.75], [-8.64, -7.6, 15.27], [-7.2, -9.31, 15.26], [-2.88, -0.14, 16.61], [-7.19, -6.73, 16.54], [-5.76, -7.74, 6.55], [-15.84, -9.22, 6.59], [-17.28, -10.14, 7.87], [-4.32, -6.77, 7.89], [-5.76, -7.61, 9.39], [-15.84, -9.31, 9.4], [-17.28, -10.15, 10.84], [-4.32, -6.76, 10.84], [-5.76, -7.61, 12.31], [-15.85, -9.3, 12.31], [-11.52, -0.0, 13.77], [-4.32, -6.77, 13.73], [-5.76, -7.61, 15.25], [-15.84, -9.32, 15.27], [-11.53, -0.12, 16.67], [-4.32, -6.67, 16.5], [-6.64, -0.53, 29.29], [-8.56, -3.75, 29.27], [-6.64, -7.25, 28.75], [-14.32, -9.95, 27.44], [-6.64, -2.72, 27.42], [-8.56, -5.64, 27.35], [-8.56, -8.34, 26.04], [-8.56, -1.72, 25.57], [-6.64, -4.88, 25.51], [-6.69, -7.22, 22.55], [-6.68, -0.27, 22.72], [-8.64, -4.06, 22.33], [-8.77, -6.62, 20.72], [-10.62, -9.22, 20.84], [-6.94, -2.35, 21.06], [-6.75, -4.87, 19.29], [-8.56, -8.63, 18.96], [-8.62, -1.53, 19.18], [-2.8, -0.53, 29.29], [-4.72, -3.75, 29.27], [-14.32, -7.25, 28.75], [-10.47, -9.95, 27.44], [-2.8, -2.72, 27.42], [-4.72, -5.64, 27.35], [-16.24, -8.34, 26.04], [-4.72, -1.72, 25.57], [-2.8, -4.88, 25.51], [-14.28, -7.17, 22.55], [-2.78, -0.3, 22.59], [-4.73, -3.9, 22.11], [-4.74, -6.63, 20.71], [-6.37, -9.43, 20.87], [-2.52, -2.35, 20.92], [-14.25, -4.94, 19.38], [-16.23, -8.57, 18.79], [-4.83, -1.59, 19.4], [-10.48, -0.53, 29.29], [-12.4, -3.75, 29.27], [-10.48, -7.25, 28.75], [-6.63, -9.95, 27.44], [-10.48, -2.72, 27.42], [-12.4, -5.64, 27.35], [-12.4, -8.34, 26.04], [-12.4, -1.72, 25.57], [-10.48, -4.88, 25.51], [-10.48, -7.28, 22.76], [-10.45, -0.26, 22.85], [-12.33, -4.01, 22.28], [-12.19, -6.62, 20.72], [-14.48, -9.39, 20.87], [-10.43, -2.26, 21.03], [-10.44, -4.8, 19.26], [-12.47, -8.59, 18.85], [-12.22, -1.52, 19.14]], "relaxed_positions_A": [[-11.52, -2.67, 6.55], [-10.08, -4.14, 6.59], [-11.52, -5.07, 7.87], [-10.08, -1.69, 7.89], [-11.52, -2.54, 9.39], [-10.08, -4.23, 9.4], [-11.52, -5.08, 10.84], [-10.08, -1.68, 10.84], [-11.52, -2.53, 12.31], [-10.08, -4.22, 12.32], [-11.52, -5.07, 13.78], [-10.08, -1.69, 13.78], [-11.52, -2.53, 15.26], [-10.08, -4.22, 15.31], [-11.56, -5.18, 16.69], [-10.1, -1.56, 16.52], [-8.64, -2.67, 6.55], [-7.2, -4.14, 6.59], [-8.64, -5.07, 7.87], [-7.2, -1.69, 7.89], [-8.64, -2.54, 9.39], [-7.2, -4.23, 9.4], [-8.64, -5.08, 10.84], [-7.2, -1.68, 10.84], [-8.64, -2.53, 12.33], [-7.21, -4.22, 12.31], [-8.64, -5.06, 13.8], [-7.2, -1.69, 13.78], [-8.64, -2.51, 15.31], [-7.21, -4.22, 15.3], [-8.65, -5.18, 16.76], [-7.16, -1.57, 16.53], [-14.4, -7.74, 6.55], [-12.96, -9.22, 6.59], [-14.4, -10.14, 7.87], [-12.96, -6.77, 7.89], [-14.4, -7.61, 9.39], [-12.96, -9.31, 9.4], [-14.4, -10.15, 10.84], [-12.96, -6.76, 10.84], [-14.4, -7.62, 12.31], [-12.96, -9.3, 12.32], [-8.64, 0.0, 13.79], [-12.96, -6.78, 13.76], [-14.4, -7.61, 15.25], [-12.95, -9.29, 15.29], [-8.64, -0.07, 16.75], [-12.98, -6.64, 16.49], [-5.76, -2.67, 6.55], [-4.32, -4.14, 6.59], [-5.76, -5.07, 7.87], [-4.32, -1.69, 7.89], [-5.76, -2.54, 9.39], [-4.32, -4.23, 9.4], [-5.76, -5.08, 10.84], [-4.32, -1.68, 10.84], [-5.76, -2.53, 12.31], [-4.33, -4.22, 12.3], [-5.77, -5.07, 13.77], [-4.33, -1.69, 13.75], [-5.76, -2.52, 15.26], [-4.33, -4.22, 15.23], [-5.75, -5.17, 16.66], [-4.27, -1.61, 16.45], [-11.52, -7.74, 6.55], [-10.08, -9.22, 6.59], [-11.52, -10.14, 7.87], [-10.08, -6.77, 7.89], [-11.52, -7.61, 9.39], [-10.08, -9.31, 9.4], [-11.52, -10.15, 10.84], [-10.08, -6.76, 10.84], [-11.52, -7.61, 12.32], [-10.08, -9.3, 12.31], [-11.52, -10.14, 13.79], [-10.08, -6.77, 13.78], [-11.52, -7.6, 15.28], [-10.08, -9.28, 15.29], [-5.73, -0.12, 16.73], [-10.1, -6.66, 16.54], [-2.88, -2.67, 6.55], [-12.96, -4.14, 6.59], [-14.4, -5.07, 7.87], [-1.44, -1.69, 7.89], [-2.88, -2.54, 9.39], [-12.96, -4.23, 9.4], [-14.4, -5.08, 10.84], [-1.44, -1.68, 10.84], [-2.88, -2.53, 12.3], [-12.96, -4.22, 12.3], [-14.4, -5.07, 13.75], [-1.43, -1.7, 13.75], [-2.88, -2.53, 15.22], [-12.96, -4.22, 15.25], [-14.44, -5.18, 16.61], [-1.49, -1.6, 16.43], [-8.64, -7.74, 6.55], [-7.2, -9.22, 6.59], [-8.64, -10.14, 7.87], [-7.2, -6.77, 7.89], [-8.64, -7.61, 9.39], [-7.2, -9.31, 9.4], [-8.64, -10.15, 10.84], [-7.2, -6.76, 10.84], [-8.64, -7.61, 12.32], [-7.2, -9.3, 12.31], [-8.64, -10.14, 13.78], [-7.21, -6.77, 13.77], [-8.65, -7.58, 15.29], [-7.2, -9.28, 15.28], [-2.87, -0.11, 16.65], [-7.2, -6.66, 16.53], [-5.76, -7.74, 6.55], [-15.84, -9.22, 6.59], [-17.28, -10.14, 7.87], [-4.32, -6.77, 7.89], [-5.76, -7.61, 9.39], [-15.84, -9.31, 9.4], [-17.28, -10.15, 10.84], [-4.32, -6.76, 10.84], [-5.76, -7.61, 12.32], [-15.84, -9.3, 12.31], [-11.52, 0.01, 13.78], [-4.32, -6.77, 13.76], [-5.77, -7.6, 15.27], [-15.84, -9.28, 15.28], [-11.52, -0.1, 16.68], [-4.31, -6.64, 16.48], [-6.61, -0.26, 29.34], [-8.54, -3.48, 29.32], [-6.61, -6.97, 28.8], [-14.29, -9.68, 27.49], [-6.61, -2.44, 27.47], [-8.54, -5.37, 27.4], [-8.53, -8.07, 26.09], [-8.53, -1.45, 25.62], [-6.62, -4.61, 25.56], [-6.59, -7.02, 22.57], [-6.67, -0.06, 22.82], [-8.6, -3.89, 22.36], [-8.71, -6.51, 20.78], [-10.74, -9.05, 20.83], [-6.87, -2.15, 21.13], [-6.77, -4.75, 19.25], [-8.58, -8.52, 18.97], [-8.61, -1.37, 19.3], [-2.77, -0.26, 29.34], [-4.69, -3.48, 29.32], [-14.3, -6.97, 28.8], [-10.45, -9.68, 27.49], [-2.77, -2.44, 27.47], [-4.7, -5.37, 27.4], [-16.22, -8.07, 26.09], [-4.69, -1.45, 25.62], [-2.77, -4.61, 25.56], [-14.3, -7.04, 22.73], [-2.79, -0.08, 22.6], [-4.66, -3.74, 22.08], [-4.57, -6.52, 20.74], [-6.39, -9.27, 20.9], [-2.46, -2.15, 20.95], [-14.18, -4.71, 19.29], [-16.21, -8.49, 18.8], [-4.83, -1.42, 19.41], [-10.45, -0.26, 29.34], [-12.38, -3.48, 29.32], [-10.46, -6.97, 28.8], [-6.61, -9.68, 27.49], [-10.46, -2.44, 27.47], [-12.38, -5.37, 27.4], [-12.38, -8.07, 26.09], [-12.37, -1.45, 25.62], [-10.46, -4.61, 25.56], [-10.5, -7.09, 22.76], [-10.41, -0.07, 22.85], [-12.35, -3.86, 22.34], [-12.38, -6.54, 20.78], [-14.29, -9.12, 20.88], [-10.51, -2.11, 21.1], [-10.43, -4.71, 19.3], [-12.49, -8.48, 18.76], [-12.2, -1.33, 19.16]], "largest_force_eV_per_A": 0.073}, "notes_on_the_results": {"warnings": ["In the joined cell, through much of the slab of NbTe₂, some distances between neighbours have changed by about 0.3 Å beyond any strain, so it may no longer have the structure that is named."]}, "run_times": ["structure search with the learned potential PET-MAD and D3 (182 atoms): 304 s on 16 vCPUs (Intel Xeon).", "r²SCAN+rVV10 relaxation of a slab in our DFT code, 3 runs (54 to 182 atoms): 158 to 924 s each on 16 vCPUs (AMD EPYC).", "r²SCAN+rVV10 single point of a slab in our DFT code (182 atoms): 256 s on 60 vCPUs (Intel Xeon).", "r²SCAN+rVV10 single point of a slab in our DFT code, 2 runs (54 to 128 atoms): 70 to 81 s each on 16 vCPUs (AMD EPYC)."]}